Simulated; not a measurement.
{"formula": "BaLaSi2", "space_group": "Cmcm", "property": "orbital make-up of the electronic states", "method": {"name": "r²SCAN, with Löwdin's projections of the states", "program": "our DFT code", "known_error": "In our tests on 61 crystals, our DFT code and VASP agreed within 0.05 eV on a centre and 1 point on a share nine times in ten, but another choice of orbitals often changes a share by 10 to 60% of itself, and typically moves a centre by 0.1 eV, or by 0.3 for an early metal's d and 0.7 for a metal's p."}, "notes": ["Our DFT code projects the states on free atoms' orbitals, made orthogonal by Löwdin's method, and our own script averages over energy, so counts and shares are approximate.", "A shell's centre is the mean energy of the middle 80% of its filled states, over all its element's atoms, and its marks are the means around their 10% and 90% points. Its count includes its share of the bonds, so a formally empty shell has one too.", "Energies are from the Fermi level, and states are counted down to −12 eV, or −17 for Ba 5p, La 5d and Si 3p. A shell may have gaps between its marks, so its centre is a mean and needn't be a level. Weight in a distant band can pull a mark far out, and the centre too.", "Densities of states are of both spins, and are converged to about 5%, except beside narrow peaks and in dips. Those at the Fermi level are averaged over about 0.1 eV, so beside a steep edge they take in its tail.", "The rest of the states lies in shells that aren't named, such as most elements' outer s, or in no orbital, as between the atoms. Most metals' empty p shells aren't projected on, so their neighbours' counts and shares take in part of that weight.", "The empty d shell of Ba is projected on for the shares, and not for the counts.", "The d shells of Ba and La are wide enough to take in part of the neighbours' states, so their weight in the filled states and at the Fermi level can be too high.", "The f shell of La is empty in the free atom, so its count is mixed in from other states, and its weight in the filled states and at the Fermi level depends much on the projection.", "These states are calculated without spin–orbit coupling, which would split Ba 5p."], "caution": "The crystal's structure or ground state is in some doubt; see the notes after the results.", "values": {"filled_shells": {"Ba 5p": {"electrons_per_atom": 5.9, "centre_eV": -14.07, "lower_mark_eV": -14.3, "upper_mark_eV": -13.9}, "La 5d": {"electrons_per_atom": 2.4, "centre_eV": -2.1, "lower_mark_eV": -7.3, "upper_mark_eV": -0.4}, "La 4f": {"electrons_per_atom": 0.1, "centre_eV": -1.86, "lower_mark_eV": -5.4, "upper_mark_eV": -0.4}, "Si 3p": {"electrons_per_atom": 3.1, "centre_eV": -2.66, "lower_mark_eV": -6.6, "upper_mark_eV": -1.2}}, "states_at_the_fermi_level_per_eV_per_atom": 0.22, "mean_states_per_eV_per_atom_in_ranges_from_the_fermi_level": {"−1.5 to 0 eV": 0.48, "−0.3 to 0 eV": 0.28, "0 to 0.3 eV": 0.43, "0 to 1.5 eV": 0.73}, "shares_at_the_fermi_level_percent": {"La 5d": 34, "Ba 5d": 30, "Si 3p": 19, "La 4f": 4, "the rest": 13}, "states_at_the_fermi_level_per_eV_per_atom_of_its_element": {"Ba 5d": 0.26, "La 5d": 0.3, "La 4f": 0.038, "Si 3p": 0.082}}, "structure": {"cell": {"a": 4.66, "b": 15.044, "c": 6.766}, "sites": [["Ba", "4c", 0, 0.2221, 0.25], ["La", "4c", 0, 0.9518, 0.25], ["Si", "8f", 0, 0.4256, 0.5692]], "relaxed_in": "r²SCAN", "starting_structure": "a calculated one from the Materials Project"}, "ground_state": {"method": "r²SCAN", "program": "our DFT code", "energy_above_hull_meV_per_atom": 0, "magnetic_order": "antiferromagnetic"}, "notes_on_the_results": {"notes": ["Within 1.5 eV of the Fermi level the density of states, per eV and atom and averaged over about 0.1 eV, is highest (1.01) at the upper end of that range. Within 1.5 eV of the Fermi level it is lowest (0.20) at −0.05 eV.", "The remaining notes are on the crystal's structure and ground state.", "Only some starts reach its moments, and DFT often gives such a metal moments that the real one lacks, so this one's may not be real."]}, "run_times": {"this_property": ["Our DFT code, r²SCAN single point with density of states, 2 runs (16 atoms, 120 k-points, 720-point k-mesh for the density of states, spin-polarised): 2.4 to 3.3 min each on 16 vCPUs.", "Of these, the runs added for the analysis of the shells used 38 vCPU-minutes.", "Of these, the runs added for the analysis of the Fermi level used 53 vCPU-minutes."]}}